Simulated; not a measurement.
{"formula": "NaPu5Br12", "space_group": "C2/m", "property": "band gap", "method": {"name": "HSE06, without phonons or spin–orbit coupling", "program": "dft"}, "notes": ["HSE06 exaggerates a metal's splitting of the spins, and can make a half-metal of one that really has no such gap, or no moments.", "The calculation keeps the crystal's symmetry, so it could miss a gap that needs orbitals or charges to order, or atoms to pair.", "The remaining notes are on the crystal's structure and ground state.", "A partly filled 5f shell has several states in r²SCAN, and a calculation can end in one that is up to 0.1 eV per atom above the lowest, with another gap and another ranking of the magnetic orders. In our tests, r²SCAN's volumes for metals with moments on plutonium ran from 6% too small to 10% too large. In our tests, r²SCAN put plutonium's dihalides, Pu₂Cl₅ and Pu₂Br₅ 50 to 150 meV per atom below mixtures of the metal and the trihalide. That is doubtful, since a study of the phase diagram of Pu and PuCl₃ found no lower chloride (Los Alamos report LADC-5728).", "The ground state's moments on plutonium are the spins alone, without the orbital moments that spin–orbit coupling brings. The real moments on plutonium, and their order, may be quite different, and in many such metals they vanish.", "DFT can miss strong correlation in the 5f bands of plutonium, so the real states at the Fermi level may be quite different.", "Without a U, r²SCAN+rVV10 can turn an insulating oxide or halide with moments into a metal.", "r²SCAN+rVV10 can give a metal moments that are too large, or that the real one lacks, and can choose the wrong order."], "caution": "Some of these results are doubtful; see the notes after them.", "structure": {"cell": {"a": 7.609, "b": 13.127, "c": 12.42, "beta": 101.76}, "sites": [["Na", "2a", 0, 0, 0], ["Pu", "2d", 0, 0.5, 0.5], ["Pu", "4g", 0, 0.3335, 0], ["Pu", "4h", 0, 0.1669, 0.5], ["Br", "4i", 0.2096, 0, 0.6297], ["Br", "4i", 0.3772, 0, 0.1282], ["Br", "8j", 0.2102, 0.3336, 0.6299], ["Br", "8j", 0.1244, 0.1675, 0.8718]], "relaxed_in": "r²SCAN+rVV10", "starting_structure": "a calculated one from the Alexandria database"}, "values": {"band_gap_eV": 0.0, "gap_of_one_spin_eV": 5.72}, "ground_state": {"method": "r²SCAN+rVV10", "program": "dft", "energy_above_hull_meV_per_atom": 37, "band_gap_eV": 0.0, "band_gap_with_spin_orbit_eV": 0.0, "magnetic_order": "ferromagnetic", "kind_of_order_is_decided_in_this_method": false}, "notes_on_the_results": {"notes": ["It is a half-metal in HSE06: the minority spin has a gap of 5.72 eV, with the Fermi level about 4.0 eV above the gap's lower edge.", "In r²SCAN+rVV10 it is a half-metal too.", "The remaining notes are on the crystal's structure and ground state.", "The magnetic order is undecided, since the states that were compared may fill their orbitals differently."], "on_the_method": {"known_error": "In our tests HSE06 and r²SCAN disagreed on which magnets are half-metals, as on Co₂MnSi and Co₂FeSi, and we have no test of one spin's gap against measurement."}}, "run_times": {"this_property": ["HSE06 single point with band energies, 2 runs (18 atoms, 24 k-points, bands at 10 k-points, spin-polarised): 22 to 77 min each on 32 vCPUs (Intel Xeon).", "PBEsol+U single point, 3 runs (18 atoms, 9 k-points, spin-polarised): 51 s to 2.6 min each on 4 vCPUs (Intel Xeon), summing to 5.1 min.", "PBEsol+U search for the lowest filling of the orbitals (18 atoms, 9 k-points, spin-polarised, light settings): 8.5 min on 4 vCPUs (Intel Xeon).", "Together these used 53 vCPU-hours."]}}